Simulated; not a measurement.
{"formula": "MgRhF6", "space_group": "C2/m", "property": "a calculation that gave no result", "of": {"calculation": "magnetocrystalline anisotropy", "settings": {"functional": "r2SCAN", "self-consistent": false}}, "method": {"name": "magnetocrystalline anisotropy, for the crystal as relaxed in r²SCAN+rVV10", "program": "dft"}, "notes": ["The remaining notes are on the crystal's structure and ground state.", "Without a U, the gap in r²SCAN+rVV10 of a compound with moments on an open d shell can be several times too narrow.", "r²SCAN+rVV10 can choose the wrong magnetic order, or give one to a crystal that really has none."], "caution": "The crystal's structure or ground state is in some doubt; see the notes after the results.", "structure": {"cell": {"a": 4.914, "b": 8.176, "c": 4.915, "beta": 103.54}, "sites": [["Mg", "2a", 0, 0, 0], ["Rh", "2d", 0, 0.5, 0.5], ["F", "4i", 0.2491, 0, 0.7386], ["F", "8j", 0.2378, 0.3476, 0.7469]], "relaxed_in": "r²SCAN+rVV10", "starting_structure": "a calculated one from the Alexandria database"}, "ground_state": {"method": "r²SCAN+rVV10", "program": "dft", "energy_above_hull_meV_per_atom": 47, "magnetic_order": "ferromagnetic", "kind_of_order_is_decided_in_this_method": false}, "notes_on_the_results": {"notes": ["The anisotropy is not settled, since second variation couldn't be solved, and self-consistent runs alone aren't made for an order of so low a symmetry. The finest k-mesh has 90 points, with a smearing of 0.05 eV.", "The remaining notes are on the crystal's structure and ground state.", "The crystal lies 47 meV per atom above another structure of this formula, one from the Materials Project in space group R-3.", "The magnetic order is undecided, since an order that lay near or below parallel spins in rougher runs has no final run on this structure.", "A distortion to a lower symmetry strains the crystal by up to 0.8% and shifts atoms by up to 0.01 Å, which is averaged out in the structure that is given.", "The ground state leaves out spin–orbit coupling, which is strong on Rh, and can change or remove the moments, and with them the order and any gap."]}, "run_times": {"this_calculation": ["r²SCAN single point with force-theorem magnetic anisotropy, stopped by an error (16 atoms, 90 k-points, spin-polarised): 46 s on 16 vCPUs (Intel Xeon).", "r²SCAN single point (16 atoms, 90 k-points, spin-polarised): 21 s on 16 vCPUs (Intel Xeon).", "pymatgen, Ewald sums of magnetic dipoles: 1 s on 4 vCPUs (Intel Xeon).", "Together these used 18 vCPU-minutes."]}}